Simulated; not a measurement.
{"formula": "Ca3In2N4", "space_group": "C2/c", "property": "refractive index and optical absorption", "method": {"name": "r²SCAN by independent particles, moved to HSE06's gap, without excitons, local fields, phonons or spin–orbit coupling", "program": "dft", "known_error": "In our tests on 54 crystals with direct gaps over 1.2 eV, it missed the refractive index measured below the gap by 3% on average, while Abbe numbers were about a quarter too high, and absorption near the edge was often only half the measured."}, "notes": ["The onsets share the error of HSE06's gap. In our tests on 150 semiconductors to which it gave 1 to 4 eV, HSE06 missed the measured gap by 0.3 eV on average, and was up to about 1 eV too narrow in ionic ones.", "The remaining notes are on the crystal's structure and ground state.", "The gap in r²SCAN is typically 20 to 30% too narrow, by our tests."], "caution": "Some of these results are doubtful; see the notes after them.", "values": {"refractive_index_at_long_wavelengths": 2.46, "electronic_permittivity": 6.05, "refractive_index_at_589_nm": 2.75, "refractive_index_at_589_nm_by_polarisation": {"at 17° from a": 2.68, "along b": 2.75, "at 17° from c": 2.82}, "birefringence_at_long_wavelengths": 0.096, "birefringence_at_589_nm": 0.134, "abbe_number": null, "onset_of_direct_absorption_at_1_per_μm_eV": 1.97, "onset_above_band_gap_eV": 0.08, "onset_of_direct_absorption_at_10_per_μm_eV": 3.06, "direct_absorption_at_589_nm_per_μm": 1.7, "efficiency_of_an_ideal_solar_cell_0.5_μm_thick_by_direct_absorption_percent": 22.2}, "structure": {"cell": {"a": 10.938, "b": 8.686, "c": 5.939, "beta": 90.38}, "sites": [["Ca", "4e", 0, 0.1117, 0.25], ["Ca", "8f", 0.111, 0.3677, 0.9501], ["In", "8f", 0.2005, 0.1203, 0.6151], ["N", "8f", 0.1083, 0.3362, 0.4903], ["N", "8f", 0.1496, 0.0946, 0.9608]], "relaxed_in": "r²SCAN", "starting_structure": "a calculated one from the Alexandria database"}, "ground_state": {"method": "r²SCAN", "program": "dft", "energy_above_hull_meV_per_atom": 91, "magnetic_order": "none"}, "notes_on_the_results": {"notes": ["Every transition is moved up by 0.55 eV, which makes the least direct gap 1.89 eV, as in HSE06. That is also its band gap.", "The transition across r²SCAN's least direct gap, at Γ, is allowed: its Kane energy 2|p|²/m is 2.18 eV, as a mean over polarisations.", "Some polarisation reaches 1 per μm at 1.90 eV, and at 2.16 eV all of them do, a spread of 0.26 eV. The first polarisation lies at 42° from c and the last at 38° from a, 87° apart.", "Up to 9 eV, the mean ε₂, smoothed by 0.1 eV, has a peak of 8.2 at 5.0 eV.", "Light of 589 nm lies above the direct gap, so the index there is the real part of a complex one, which we haven't tested and which can change fast with the wavelength. The mean index rises by 0.0515 from 656 to 486 nm, for an Abbe number of 34.0, which doesn't count, since the crystal absorbs at or near those wavelengths.", "Sunlight (AM1.5G) offers 17.3 mA/cm² above the band gap of 1.89 eV, of which a film 500 nm thick on a mirror, with no reflection at its front, absorbs 15.2. With only the radiative loss of a perfect absorber with that gap, a film's efficiency would be 22.2%."]}, "run_times": {"this_property": ["HSE06 single point with band energies (18 atoms, 54 k-points, bands at 4 k-points): 32 s on 16 vCPUs (AMD EPYC).", "r²SCAN single point with independent-particle optics (18 atoms, 72 k-points, 36-point k-mesh for the optics, 165 bands, k·p interpolation between the k-points): 84 s on 4 vCPUs (AMD EPYC).", "r²SCAN single point with independent-particle optics (18 atoms, 72 k-points, 1 k-point for the optics, 54 empty bands): 26 s on 4 vCPUs (AMD EPYC).", "Together these used 16 vCPU-minutes."]}}